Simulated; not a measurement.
{"formula": "Sc2ZrTe4", "space_group": "C2/m", "property": "orbital make-up of the electronic states", "method": {"name": "r²SCAN+rVV10, with Löwdin's projections of the states", "program": "our DFT code", "known_error": "In our tests on 61 crystals, our DFT code and VASP agreed within 0.05 eV on a centre and 1 point on a share nine times in ten, but another choice of orbitals often changes a share by 10 to 60% of itself, and typically moves a centre by 0.1 eV, or by 0.3 for an early metal's d and 0.7 for a metal's p."}, "notes": ["Our DFT code projects the states on free atoms' orbitals, made orthogonal by Löwdin's method, and our own script averages over energy, so counts and shares are approximate.", "A shell's centre is the mean energy of the middle 80% of its filled states, over all its element's atoms, and its marks are the means around their 10% and 90% points. Its count includes its share of the bonds, so a formally empty shell has one too.", "Energies are from the Fermi level, and states are counted down to −17 eV. A shell may have gaps between its marks, so its centre is a mean and needn't be a level. Weight in a distant band can pull a mark far out, and the centre too.", "Densities of states are of both spins, and are converged to about 5%, except beside narrow peaks and in dips. Those at the Fermi level are averaged over about 0.1 eV, so beside a steep edge they take in its tail.", "The rest of the states lies in shells that aren't named, such as most elements' outer s, or in no orbital, as between the atoms. Most metals' empty p shells aren't projected on, so their neighbours' counts and shares take in part of that weight.", "The d shell of Sc is wide enough to take in part of the neighbours' states, so its weight in the filled states and at the Fermi level can be too high.", "These states are calculated without spin–orbit coupling, which would split Te 5p."], "structure": {"cell": {"a": 15.035, "b": 4.109, "c": 7.269, "beta": 118.51}, "sites": [["Sc", "4i", 0.248, 0, 0.2263], ["Zr", "2a", 0, 0, 0], ["Te", "4i", 0.1177, 0, 0.7788], ["Te", "4i", 0.3733, 0, 0.6983]], "relaxed_in": "r²SCAN+rVV10", "starting_structure": "a calculated one from the Alexandria database"}, "values": {"filled_shells": {"Sc 3d": {"electrons_per_atom": 1.8, "centre_eV": -2.76, "lower_mark_eV": null, "upper_mark_eV": -0.4}, "Zr 4d": {"electrons_per_atom": 3.1, "centre_eV": -2.83, "lower_mark_eV": null, "upper_mark_eV": -0.3}, "Te 5s": {"electrons_per_atom": 1.7, "centre_eV": -11.89, "lower_mark_eV": -12.5, "upper_mark_eV": -10.6}, "Te 5p": {"electrons_per_atom": 4.6, "centre_eV": -3.51, "lower_mark_eV": -5.2, "upper_mark_eV": -2.1}}, "states_at_the_fermi_level_per_eV_per_atom": 0.23, "mean_states_per_eV_per_atom_in_ranges_from_the_fermi_level": {"−1.5 to 0 eV": 0.21, "−0.3 to 0 eV": 0.29, "0 to 0.3 eV": 0.34, "0 to 1.5 eV": 0.95}, "shares_at_the_fermi_level_percent": {"Sc 3d": 42, "Zr 4d": 41, "Te 5p": 11, "the rest": 6}, "states_at_the_fermi_level_per_eV_per_atom_of_its_element": {"Sc 3d": 0.34, "Zr 4d": 0.67, "Te 5s": 0.001, "Te 5p": 0.046}}, "ground_state": {"method": "r²SCAN+rVV10", "program": "our DFT code", "energy_above_hull_meV_per_atom": 30, "magnetic_order": "none"}, "notes_on_the_results": {"notes": ["Part of Sc 3d lies far down, among the s bands, which pull its lower mark down to −7.3 eV, so that isn't given as a value.", "Part of Zr 4d lies far down, among the s bands, which pull its lower mark down to −7.3 eV, so that isn't given as a value.", "Within 1.5 eV of the Fermi level the density of states, per eV and atom and averaged over about 0.1 eV, is highest (1.39) at the upper end of that range. Within 1.5 eV of the Fermi level it is lowest (0.023) at −1.05 eV."]}, "run_times": {"this_property": ["Our DFT code, r²SCAN+rVV10 single point with density of states (7 atoms, 486 k-points, 3,179-point k-mesh for the density of states): 1.8 min on 16 vCPUs (Intel Xeon)."]}}